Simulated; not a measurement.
{"formula": "Hg3MnO2F6", "space_group": "P-3m1", "property": "band gap", "method": {"name": "HSE06, without phonons or spin–orbit coupling, but for the values that name the coupling", "program": "dft", "known_error": "In our tests on 44 magnetic insulators of 3d metals, HSE06 missed the measured gap, mostly an edge of absorption, by 0.7 eV on average, and was usually too wide."}, "notes": ["Whether the gap is direct is judged in the zone of the magnetic cell, which is twice as large as the crystal's primitive cell and folds its bands.", "Excitations within a partly filled d shell can absorb light far below this gap.", "That is with the moments along c, and is only an estimate, since a magnet's band edges may be other states in the two methods.", "The remaining notes are on the crystal's structure and ground state.", "r²SCAN+U+rVV10 can choose the wrong magnetic order, or give one to a crystal that really has none."], "caution": "The crystal's structure or ground state is in some doubt; see the notes after the results.", "values": {"band_gap_eV": 3.78, "gap_type": "direct", "least_direct_gap_eV": 3.78, "band_gap_with_spin_orbit_eV": 3.69, "sizes_of_the_largest_moments_within_atomic_spheres_μB": {"Mn": 2.55}}, "structure": {"cell": {"a": 6.796, "c": 4.747}, "sites": [["Hg", "3e", 0.5, 0, 0], ["Mn", "1b", 0, 0, 0.5], ["O", "2d", "1/3", "2/3", 0.1258], ["F", "6i", 0.1272, 0.8728, 0.7157]], "relaxed_in": "r²SCAN+U+rVV10 (U = 1.7 eV on Mn)", "starting_structure": "a guess, made by putting other elements into another crystal's structure, and relaxing or resizing it with learned potentials"}, "ground_state": {"method": "r²SCAN+U+rVV10", "program": "dft", "energy_above_hull_meV_per_atom": 22, "band_gap_eV": 2.54, "band_gap_with_spin_orbit_eV": 2.45, "magnetic_order": "antiferromagnetic"}, "notes_on_the_results": {"notes": ["The gap with spin–orbit coupling is HSE06's, less the 0.09 eV that the coupling takes from the gap in r²SCAN+U+rVV10 on this structure.", "The remaining notes are on the crystal's structure and ground state.", "The crystal lies 22 meV per atom above another structure of this formula, one from our own calculations in space group R-3m."]}, "run_times": {"this_property": ["HSE06 single point with band energies (24 atoms, 18 k-points, bands at 3 k-points, spin-polarised): 41 s on 16 vCPUs (AMD EPYC)."]}}